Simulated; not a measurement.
{"formula": "CaSn2Se4", "space_group": "Cmcm", "property": "electric field gradients and quadrupole couplings", "method": {"name": "r²SCAN+rVV10", "program": "dft", "known_error": "In our tests on 74 crystals, 83 quadrupole couplings of various elements lay typically 10% from the measured ones, and within 25% four times in five, though small ones can be far off."}, "notes": ["The gradients are for atoms at rest. Vzz is the tensor's principal value of largest size. A coupling is the size of eQVzz/h, for the isotope's tabulated quadrupole moment Q (Stone, IAEA, INDC(NDS)-0833, 2021). A site's number counts its element's sites in the structure's order.", "Spin–orbit coupling is left out, which can move the gradients at and beside Sn. In our tests it moved some heavy elements' by next to nothing, and Bi's in Bi₂Se₃ by over half."], "caution": "Some of these results are doubtful; see the notes after them.", "values": {"sites": {"Ca": {"Vzz_1e21_V_per_m2": 2.61, "asymmetry": 0.38, "Vzz_axis": "along c", "isotope": "43Ca", "quadrupole_coupling_size_MHz": 2.57, "highest_NQR_line_MHz": 0.543}, "Sn": {"Vzz_1e21_V_per_m2": -3.18, "asymmetry": 0.39}, "Se1": {"Vzz_1e21_V_per_m2": -29.6, "asymmetry": 0.3}, "Se2": {"Vzz_1e21_V_per_m2": 25.3, "asymmetry": 0.74}, "Se3": {"Vzz_1e21_V_per_m2": -6.8, "asymmetry": 0.56}}}, "structure": {"cell": {"a": 4.026, "b": 13.071, "c": 13.801}, "sites": [["Ca", "4c", 0, 0.113, 0.25], ["Sn", "8f", 0, 0.3686, 0.0698], ["Se", "4a", 0, 0, 0], ["Se", "4c", 0, 0.4538, 0.25], ["Se", "8f", 0, 0.2729, 0.6163]], "relaxed_in": "r²SCAN+rVV10", "starting_structure": "a calculated one from the Alexandria database"}, "ground_state": {"method": "r²SCAN+rVV10", "program": "dft", "energy_above_hull_meV_per_atom": 84, "magnetic_order": "none"}, "notes_on_the_results": {"notes": ["At Sn, Se1, Se2 and Se3, a coarser mesh of k-points may change the gradient by up to a quarter, or by 0.04 × 10²¹ V/m² where it is small."]}, "run_times": {"this_property": ["r²SCAN+rVV10 single point with electric field gradients, 2 runs (14 atoms): 17 s (240 k-points) and 27 s (576 k-points) on 16 vCPUs (Intel Xeon)."]}}